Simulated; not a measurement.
{"formula": "SrAl2O4", "space_group": "P2_1", "property": "quasiparticle band gap", "method": {"name": "G₀W₀ from r²SCAN, without phonons or spin–orbit coupling, but for the values that name the coupling", "program": "dft", "known_error": "In our tests on 11 crystals to which it gave over 7 eV, G₀W₀ from r²SCAN missed the measured band gap by 0.45 eV on average and by up to 0.9, and was too wide in all five oxides and too narrow in three of four fluorides."}, "notes": ["For the gap with spin–orbit coupling, each band edge is moved as the coupling moves it in r²SCAN.", "Excitons absorb light below this gap: by some tens of meV in a covalent semiconductor, by up to several tenths of an eV in an oxide, and by 1 to 4 eV where molecular ions or separate groups, such as NO₂⁻ or VO₄³⁻, hold them.", "The DFT code gives the quasiparticle levels, and our own scripts extrapolate them in plane waves and k-points and interpolate them onto a denser mesh of k-points.", "Coordinates of k are in the reciprocal axes of the conventional cell."], "values": {"band_gap_eV": 7.33, "gap_type": "indirect, but nearly direct", "valence_top_at": "zone-boundary point k = (0.5, 0, 0)", "conduction_bottom_at": "Γ", "least_direct_gap_eV": 7.41, "least_direct_gap_at": "Γ", "numerical_error_eV": 0.1, "quasiparticle_weight_at_valence_top": 0.8, "quasiparticle_weight_at_conduction_bottom": 0.87, "gap_between_the_same_states_in_r²SCAN_eV": 4.92, "gap_between_the_same_states_with_bare_exchange_eV": 14.1, "band_gap_with_spin_orbit_eV": 7.33, "least_direct_gap_with_spin_orbit_eV": 7.41}, "measured": ["Measured: band gap 6.5 eV.", "Measured: optical gap 6.5 eV (onset of fundamental absorption in VUV spectra)."], "structure": {"cell": {"a": 5.164, "b": 8.808, "c": 8.445, "beta": 93.5}, "sites": [["Sr", "2a", 0.199, 0, 0.0303], ["Sr", "2a", 0.2516, 0.9929, 0.4898], ["Al", "2a", 0.2, 0.323, 0.32], ["Al", "2a", 0.2222, 0.3247, 0.7082], ["Al", "2a", 0.2713, 0.6547, 0.2], ["Al", "2a", 0.2883, 0.662, 0.8099], ["O", "2a", 0.0623, 0.1985, 0.8287], ["O", "2a", 0.0979, 0.8276, 0.7941], ["O", "2a", 0.1016, 0.5093, 0.7322], ["O", "2a", 0.1181, 0.275, 0.5131], ["O", "2a", 0.3439, 0.5027, 0.3282], ["O", "2a", 0.3541, 0.6064, 0.0082], ["O", "2a", 0.4083, 0.1769, 0.2687], ["O", "2a", 0.4369, 0.8218, 0.2639]], "relaxed_in": "r²SCAN", "starting_structure": "a measured one from the Crystallography Open Database"}, "ground_state": {"method": "r²SCAN", "program": "dft", "energy_above_hull_meV_per_atom": 0, "band_gap_eV": 4.92, "magnetic_order": "none"}, "notes_on_the_results": {"notes": ["On 16 k-points, with the screening and the empty bands cut off at 100 eV, G₀W₀'s gap is an unconverged 6.71 eV. Extrapolating the mesh, from 8 and 16 points, changes that by −0.01 eV. Extrapolating the basis, by runs with harder PAW files and cutoffs of up to 260 eV on a coarser mesh, and by a remainder that is fitted to higher cutoffs in small cells, changes it by +0.62 eV. The numerical error is about ±0.10 eV, mostly from the basis.", "Spin–orbit coupling changes r²SCAN's gap by under 0.02 eV."]}, "run_times": {"this_property": ["G₀W₀@r²SCAN quasiparticle energies with their ground state, 3 runs (28 atoms): from 37 s (2 k-points, 1,957 bands, 165 eV screening cutoff) to 49 s (16 k-points, 951 bands, 100 eV screening cutoff) on 16 vCPUs, summing to 2.1 min.", "G₀W₀@r²SCAN quasiparticle energies with their ground state, 2 runs (28 atoms, 2 k-points): 13 s (951 bands, 100 eV screening cutoff) and 27 s (1,049 bands, 105 eV screening cutoff) on 4 vCPUs (AMD EPYC).", "G₀W₀@r²SCAN quasiparticle energies with their ground state (28 atoms, 2 k-points, 3,762 bands, 260 eV screening cutoff): 66 s on 60 vCPUs (AMD EPYC).", "r²SCAN single point with band energies (28 atoms, 24 k-points, bands at 4 k-points): 16 s on 4 vCPUs (AMD EPYC 9R45).", "r²SCAN+SOC single point with band energies (28 atoms, 24 k-points, with a search for the band edges over many further k-points): 34 s on 16 vCPUs (AMD EPYC).", "Together these used 1.9 vCPU-hours."]}}